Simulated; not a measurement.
{"formula": "HfTa5Nb6", "space_group": "Immm", "property": "relaxed structure and formation energy", "method": {"name": "r²SCAN", "program": "dft", "known_error": "On alloys and other crystals with few anions or none in our tests, it missed measured formation enthalpies by 0.05 eV per atom and volumes by 1.5% on average. Its competing phases and elements may have used any of our builds. Put on one zero, their energies agreed within 0.13 meV per atom in nine of ten, but about one magnetic run in fifty ended in another state."}, "notes": ["A learned potential took the relaxation's first steps, and DFT finished it. No distortion of lower symmetry was looked for, except any that an order of spins or orbitals brings, so the crystal may be unstable against one.", "The values with spin–orbit coupling rest on a further run, with no atom moved. All the others leave it out.", "The hull is built from a list of measured and predicted phases of these elements, in the same method. Most of those were relaxed by a learned potential and then loosely by DFT, which in a few left the potential's cell as it was.", "In our tests the cohesive energies of 22 transition metals missed by 0.4 eV per atom on average, and a compound carries its elements' errors in proportion.", "The states at the Fermi level are averaged over about 0.1 eV.", "A label such as Ta1 counts that element's sites, in the structure's order.", "The formation energy is relative to hcp Hf, bcc Ta and bcc Nb.", "Our list of phases has no other structure of this formula, so none was compared."], "values": {"formation_energy_eV_per_atom": 0.03, "energy_above_hull_meV_per_atom": 35, "cohesive_energy_eV_per_atom": 7.03, "band_gap_eV": 0.0, "states_at_fermi_level_per_eV_per_atom": 1.39, "unenhanced_sommerfeld_coefficient_mJ_per_K2_per_mol_of_atoms": 3.28, "density_g_per_cm3": 12.38, "volume_Å3_per_atom": 18.34, "magnetic_order": "none", "formation_energy_with_spin_orbit_eV_per_atom": 0.024, "band_gap_with_spin_orbit_eV": 0.0, "states_at_fermi_level_with_spin_orbit_per_eV_per_atom": 1.37, "dimensions_of_bonding": 3, "is_polar": false, "nearest_neighbours_Å": {"Ta–Nb": 2.83, "Hf–Nb": 2.93}, "neighbours": {"Hf": "8 Nb (4 at 2.93 and 4 at 2.94 Å) and 6 Ta (4 at 3.30 and 2 at 3.33 Å)", "Ta1": "8 Nb (4 at 2.84 and 4 at 2.91 Å), 4 Ta at 3.32 Å and 2 Hf at 3.33 Å", "Ta2": "8 Nb (4 at 2.84 and 4 at 2.86 Å) and 6 Ta (2 at 3.32 and 4 at 3.33 Å)", "Ta3": "8 Nb (2 at 2.83 and 6 at 2.90 Å), 2 Hf at 3.30 Å and 4 Ta at 3.33 Å", "Nb1": "6 Ta (4 at 2.84 and 2 at 2.90 Å), 2 Hf at 2.93 Å and 6 Nb (1 at 3.18, 4 at 3.36 and 1 at 3.49 Å)", "Nb2": "7 Ta at 2.83 to 2.91 Å, 1 Hf at 2.94 Å and 6 Nb at 3.24 to 3.39 Å"}, "lowest_mixture_of_other_formulas": [{"formula": "Ta2Nb3", "space_group": "C2/m", "share_of_atoms": 0.833, "formation_energy_eV_per_atom": -0.005, "structure_is_by_analogy": true}, {"formula": "Ta", "space_group": "P-42_1m", "share_of_atoms": 0.083, "formation_energy_eV_per_atom": -0.01, "lies_below_the_elements_reference": true, "structure_is_from": "the Materials Project"}, {"formula": "Hf", "share_of_atoms": 0.083}], "energy_above_that_mixture_meV_per_atom": 35}, "structure": {"cell": {"a": 4.7, "b": 6.668, "c": 14.047}, "sites": [["Hf", "2a", 0, 0, 0], ["Ta", "2d", 0.5, 0, 0.5], ["Ta", "4i", 0, 0, 0.3328], ["Ta", "4j", 0.5, 0, 0.1647], ["Nb", "4h", 0, 0.2386, 0.5], ["Nb", "8l", 0, 0.2545, 0.1708]], "relaxed_in": "r²SCAN", "before_relaxation": {"source": "a calculated one from the Alexandria database", "space_group": "Immm", "cell": {"a": 4.731, "b": 6.679, "c": 14.067}, "sites": [["Hf", "2a", 0, 0, 0], ["Ta", "2d", 0.5, 0, 0.5], ["Ta", "4i", 0, 0, 0.3323], ["Ta", "4j", 0.5, 0, 0.165], ["Nb", "4h", 0, 0.2393, 0.5], ["Nb", "8l", 0, 0.2544, 0.1703]]}}, "notes_on_the_results": {"notes": ["The relaxed crystal is itself among the listed phases, one from Alexandria.", "No lower state came from starting with parallel or opposed spins."]}, "run_times": {"relaxation_and_ground_state": ["The learned potential PET-MAD, first guess at the structure, which DFT may not use (12 atoms): 24 s on 4 vCPUs (AMD EPYC).", "r²SCAN single point, 17 runs (12 atoms): from 13 s (144 k-points, light settings) to 33 s (144 k-points, spin-polarised, light settings) on 4 vCPUs (AMD EPYC), summing to 6.8 min.", "r²SCAN single point, 3 runs: from 11 s (12 atoms, 432 k-points) to 25 s (24 atoms, 72 k-points, spin-polarised, light settings) on 16 vCPUs (AMD EPYC), summing to 58 s.", "r²SCAN relaxation, 2 runs (12 atoms, 4 steps): 9 s (200 k-points) and 17 s (432 k-points) on 16 vCPUs (AMD EPYC).", "r²SCAN single point with band energies (12 atoms, 192 k-points, bands at 175 k-points): 15 s on 16 vCPUs (AMD EPYC).", "r²SCAN single point with density of states (12 atoms, 72 k-points, 576-point k-mesh for the density of states): 12 s on 16 vCPUs (AMD EPYC).", "r²SCAN+SOC single point with density of states (12 atoms, 72 k-points, 576-point k-mesh for the density of states): 34 s on 16 vCPUs (AMD EPYC).", "Together these used 68 vCPU-minutes."]}}